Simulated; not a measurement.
{"formula": "Hf4BiSbP2", "space_group": "P-6m2", "property": "orbital make-up of the electronic states", "method": {"name": "r²SCAN, with Löwdin's projections of the states", "program": "our DFT code", "known_error": "In our tests on 61 crystals, our DFT code and VASP agreed within 0.05 eV on a centre and 1 point on a share nine times in ten, but another choice of orbitals often changes a share by 10 to 60% of itself, and typically moves a centre by 0.1 eV, or by 0.3 for an early metal's d and 0.7 for a metal's p."}, "notes": ["Our DFT code projects the states on free atoms' orbitals, made orthogonal by Löwdin's method, and our own script averages over energy, so counts and shares are approximate.", "A shell's centre is the mean energy of the middle 80% of its filled states, over all its element's atoms, and its marks are the means around their 10% and 90% points. Its count includes its share of the bonds, so a formally empty shell has one too.", "Energies are from the Fermi level, and states are counted down to −17 eV. A shell may have gaps between its marks, so its centre is a mean and needn't be a level. Weight in a distant band can pull a mark far out, and the centre too.", "Densities of states are of both spins, and are converged to about 5%, except beside narrow peaks and in dips. Those at the Fermi level are averaged over about 0.1 eV, so beside a steep edge they take in its tail.", "The rest of the states lies in shells that aren't named, such as most elements' outer s, or in no orbital, as between the atoms. Most metals' empty p shells aren't projected on, so their neighbours' counts and shares take in part of that weight.", "These states are calculated without spin–orbit coupling, which would split Bi 6p, Hf 5d and Sb 5p."], "values": {"filled_shells": {"Hf 5d": {"electrons_per_atom": 3.2, "centre_eV": -3.0, "lower_mark_eV": null, "upper_mark_eV": -0.5}, "Bi 6s": {"electrons_per_atom": 1.6, "centre_eV": -11.38, "lower_mark_eV": -12.4, "upper_mark_eV": -9.2}, "Bi 6p": {"electrons_per_atom": 3.6, "centre_eV": -2.98, "lower_mark_eV": -5.3, "upper_mark_eV": -0.9}, "Sb 5s": {"electrons_per_atom": 1.5, "centre_eV": -9.93, "lower_mark_eV": -10.8, "upper_mark_eV": -7.5}, "Sb 5p": {"electrons_per_atom": 3.6, "centre_eV": -3.11, "lower_mark_eV": -5.4, "upper_mark_eV": -1.2}, "P 3p": {"electrons_per_atom": 3.7, "centre_eV": -4.52, "lower_mark_eV": -6.1, "upper_mark_eV": -3.0}}, "states_at_the_fermi_level_per_eV_per_atom": 0.22, "mean_states_per_eV_per_atom_in_ranges_from_the_fermi_level": {"−1.5 to 0 eV": 0.46, "−0.3 to 0 eV": 0.25, "0 to 0.3 eV": 0.19, "0 to 1.5 eV": 0.35}, "shares_at_the_fermi_level_percent": {"Hf 5d": 87, "P 3p": 2, "Bi 6p": 2, "Sb 5p": 2, "the rest": 5}, "states_at_the_fermi_level_per_eV_per_atom_of_its_element": {"Hf 5d": 0.38, "Bi 6s": 0.007, "Bi 6p": 0.039, "Sb 5s": 0.006, "Sb 5p": 0.035, "P 3p": 0.02}}, "structure": {"cell": {"a": 3.82, "c": 13.222}, "sites": [["Hf", "2g", 0, 0, 0.3543], ["Hf", "2h", "1/3", "2/3", 0.1538], ["Bi", "1a", 0, 0, 0], ["Sb", "1d", "1/3", "2/3", 0.5], ["P", "2i", "2/3", "1/3", 0.2532]], "relaxed_in": "r²SCAN", "starting_structure": "a calculated one from the Open Quantum Materials Database"}, "ground_state": {"method": "r²SCAN", "program": "our DFT code", "energy_above_hull_meV_per_atom": 0, "magnetic_order": "none"}, "notes_on_the_results": {"notes": ["Part of Hf 5d lies far down, among the s bands, which pull its lower mark down to −8.5 eV, so that isn't given as a value.", "Within 1.5 eV of the Fermi level the density of states, per eV and atom and averaged over about 0.1 eV, is highest (0.71) at −0.80 eV. It stays above half of that from −1.78 to −0.28 eV, which reaches beyond those 1.5 eV. Within 1.5 eV of the Fermi level it is lowest (0.19) at +0.10 eV."]}, "run_times": {"this_property": ["Our DFT code, r²SCAN single point with density of states (8 atoms, 363 k-points, 2,000-point k-mesh for the density of states): 84 s on 4 vCPUs (AMD EPYC)."]}}